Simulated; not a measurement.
{"formula": "Y3Au3Zn8", "space_group": "C2/m", "property": "Bader charges", "method": {"name": "r²SCAN, with Bader's analysis of the density", "program": "our DFT code", "known_error": "In our tests on over 100 crystals, our DFT code's and VASP's mean charges of an element differed by 0.01 e in the median, and by about 0.3 e at most, in perchlorates, where our DFT code's match a calculation with all the electrons."}, "notes": ["Sites are numbered by element in the order of the structure's list, and are given only where an element's atoms differ by 0.05 e or more.", "A Bader charge is not an oxidation state: in a salt it's usually smaller, and in an alloy it also counts how the atoms share the space.", "Our own script averages the atoms' charges, and gives any maximum of the density on a bond between two like atoms of a non-metal or metalloid to those atoms.", "Electrons between the atoms, as in an electride, count as an atom's unless the density has a maximum there.", "The values leave out spin–orbit coupling."], "values": {"mean_charges_e": {"Y": 1.72, "Au": -1.35, "Zn": -0.14}, "charges_of_unlike_sites_e": {"Y1": 1.76, "Y2": 1.7, "Au1": -1.22, "Au2": -1.41, "Zn1": -0.37, "Zn2": 0.1, "Zn3": -0.38, "Zn4": 0.09}, "mean_basin_volumes_Å3": {"Y": 15.8, "Au": 25.6, "Zn": 16.1}}, "structure": {"cell": {"a": 15.551, "b": 4.331, "c": 9.087, "beta": 124.17}, "sites": [["Y", "2a", 0, 0, 0], ["Y", "4i", 0.2966, 0, 0.3027], ["Au", "2c", 0, 0, 0.5], ["Au", "4i", 0.3431, 0, 0.98], ["Zn", "4i", 0.1361, 0, 0.4134], ["Zn", "4i", 0.1377, 0, 0.8483], ["Zn", "4i", 0.3369, 0, 0.6907], ["Zn", "4i", 0.4983, 0, 0.6851]], "relaxed_in": "r²SCAN", "starting_structure": "a calculated one from the Alexandria database"}, "ground_state": {"method": "r²SCAN", "program": "our DFT code", "energy_above_hull_meV_per_atom": 4, "magnetic_order": "none"}, "run_times": {"this_property": ["Our DFT code, r²SCAN single point with Bader charges (14 atoms, 400 k-points): 30 s on 16 vCPUs (AMD EPYC)."]}}